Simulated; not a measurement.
{"formula": "Be2(AsO4)(OH)·2H2O", "space_group": "P2_1/c", "property": "spin–orbit splittings at the band edges", "method": {"name": "r²SCAN with spin–orbit coupling", "program": "dft", "known_error": "In our tests on 11 semiconductors with no atom heavier than tellurium, r²SCAN's split-off energies were typically 5% under the measured ones (in Carrier and Wei, arXiv:cond-mat/0403409), while its gaps are usually too narrow, and its spin splittings have had only one test against measurement (Sakano et al., arXiv:1205.3005)."}, "notes": ["The bands, and so the gap, were made self-consistent with spin–orbit coupling, with no atom moved.", "The crystal has an inversion, which with time reversal keeps every level twofold, so no band's spins are split.", "Coordinates of k are in the reciprocal axes of the conventional cell.", "The remaining notes are on the crystal's structure and ground state.", "The gap in r²SCAN+rVV10 is typically 20 to 30% too narrow, by our tests."], "values": {"r²SCAN_gap_without_the_coupling_eV": 5.44, "r²SCAN_gap_with_the_coupling_eV": 5.44, "valence_top_at": "near k = (0.06, 0, −0.46)", "conduction_bottom_at": "Γ", "valence_spin_splitting_meV": 0, "valence_spin_splitting_coefficient_α_eV_Å": 0, "conduction_spin_splitting_meV": 0, "conduction_spin_splitting_coefficient_α_eV_Å": 0}, "structure": {"cell": {"a": 6.441, "b": 11.032, "c": 9.048, "beta": 117.18}, "sites": [["Be", "4e", 0.0806, 0.1949, 0.0515], ["Be", "4e", 0.3195, 0.0774, 0.6257], ["H", "4e", 0.2059, 0.0189, 0.9858], ["H", "4e", 0.2177, 0.1891, 0.7785], ["H", "4e", 0.3008, 0.6585, 0.759], ["H", "4e", 0.3186, 0.5422, 0.8691], ["H", "4e", 0.4258, 0.0854, 0.1246], ["As", "4e", 0.0771, 0.6153, 0.2057], ["O", "4e", 0.0793, 0.7425, 0.6387], ["O", "4e", 0.086, 0.6171, 0.3945], ["O", "4e", 0.1693, 0.0456, 0.4292], ["O", "4e", 0.222, 0.1969, 0.6738], ["O", "4e", 0.2683, 0.1001, 0.0307], ["O", "4e", 0.319, 0.5403, 0.2326], ["O", "4e", 0.4114, 0.5993, 0.8383]], "relaxed_in": "r²SCAN+rVV10", "starting_structure": "a measured one from the Crystallography Open Database"}, "ground_state": {"method": "r²SCAN+rVV10", "program": "dft", "energy_above_hull_meV_per_atom": 0, "magnetic_order": "none"}, "notes_on_the_results": {"notes": ["Without the coupling, neither edge is a threefold level that lies clear of the other bands, so no split-off energy is given."]}, "run_times": {"this_property": ["r²SCAN single point, 2 runs (60 atoms): 8 s (20 k-points) and 19 s (72 k-points) on 16 vCPUs (AMD EPYC).", "r²SCAN single point with band energies, 3 runs (60 atoms, 20 k-points): from 14 s (bands at 27 k-points) to 34 s (bands at 74 k-points) on 16 vCPUs (AMD EPYC), summing to 67 s.", "r²SCAN+SOC single point with band energies (60 atoms, 20 k-points, with a search for the band edges over many further k-points): 32 s on 16 vCPUs (AMD EPYC).", "Together these used 34 vCPU-minutes."]}}